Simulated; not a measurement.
{"formula": "Ce2ICl5", "space_group": "Pm", "property": "electric field gradients and quadrupole couplings", "method": {"name": "r²SCAN+U (U = 1 eV on Ce)", "program": "dft", "known_error": "In our tests on 74 crystals, none a known magnet or with a U, 83 quadrupole couplings lay typically 10% from the measured ones, but small ones can be far off, and in four salts with nearly degenerate d orbitals Fe's Mössbauer splittings were mostly 1.6 to 3 times too large."}, "notes": ["The gradients are for atoms at rest. Vzz is the tensor's principal value of largest size. A coupling is the size of eQVzz/h, for the isotope's tabulated quadrupole moment Q (Stone, IAEA, INDC(NDS)-0833, 2021). A site's number counts its element's sites in the structure's order.", "Spin–orbit coupling is left out, which can move the gradients at and beside Ce and I. In our tests it moved some heavy elements' by next to nothing, and Bi's in Bi₂Se₃ by over half.", "The gradients are those of the magnetic state, whose order, uneven filling of the orbitals or slight distortion can give a site a gradient or an asymmetry that the structure's symmetry forbids. Where it makes a site's atoms differ, the largest is given. An NQR line leaves out the hyperfine field of that order, which would split it.", "The remaining notes are on the crystal's structure and ground state.", "In our tests on UO₂, CeO₂ and CeF₃, the gap in r²SCAN+U was about 1 to 3 eV too narrow (against the measured gaps in Chen and Kaltsoyannis, J. Phys. Chem. C 126, 11426, 2022; Lukens et al., Chemical Science, 2023; and Itoh et al., Journal of Luminescence, 2009).", "r²SCAN+U can choose the wrong magnetic order, or give one to a crystal that really has none."], "caution": "The crystal's structure or ground state is in some doubt; see the notes after the results.", "structure": {"cell": {"a": 7.48, "b": 4.328, "c": 7.842, "beta": 116.12}, "sites": [["Ce", "1a", 0, 0, 0], ["Ce", "1b", 0.3469, 0.5, 0.6708], ["I", "1a", 0.4255, 0, 0.4001], ["Cl", "1a", 0.0754, 0, 0.6344], ["Cl", "1a", 0.5768, 0, 0.931], ["Cl", "1b", 0.2642, 0.5, -0.0006], ["Cl", "1b", 0.7786, 0.5, 0.75], ["Cl", "1b", 0.9798, 0.5, 0.2431]], "relaxed_in": "r²SCAN+U (U = 1 eV on Ce)", "starting_structure": "a calculated one from the Open Quantum Materials Database"}, "values": {"sites": {"Ce1": {"Vzz_1e21_V_per_m2": null}, "Ce2": {"Vzz_1e21_V_per_m2": null}, "I": {"Vzz_1e21_V_per_m2": 9.42, "asymmetry": 0.71, "isotope": "127I", "quadrupole_coupling_size_MHz": 157, "highest_NQR_line_MHz": 43.5}, "Cl1": {"Vzz_1e21_V_per_m2": -4.29, "asymmetry": 0.34, "Vzz_axis": "at 71° to its shortest bond (to Ce)", "isotope": "35Cl", "quadrupole_coupling_size_MHz": 8.48, "highest_NQR_line_MHz": 4.32}, "Cl2": {"Vzz_1e21_V_per_m2": -4.61, "asymmetry": 0.66, "Vzz_axis": "at 74° to its shortest bond (to Ce)", "isotope": "35Cl", "quadrupole_coupling_size_MHz": 9.1, "highest_NQR_line_MHz": 4.86}, "Cl3": {"Vzz_1e21_V_per_m2": -5.49, "asymmetry": 0.41, "Vzz_axis": "at 65° to its shortest bond (to Ce)", "isotope": "35Cl", "quadrupole_coupling_size_MHz": 10.8, "highest_NQR_line_MHz": 5.57}, "Cl4": {"Vzz_1e21_V_per_m2": -4.81, "asymmetry": 0.32, "Vzz_axis": "at 72° to its shortest bond (to Ce)", "isotope": "35Cl", "quadrupole_coupling_size_MHz": 9.5, "highest_NQR_line_MHz": 4.83}, "Cl5": {"Vzz_1e21_V_per_m2": -5.08, "asymmetry": 0.1, "Vzz_axis": "at 75° to its shortest bond (to Ce)", "isotope": "35Cl", "quadrupole_coupling_size_MHz": 10.0, "highest_NQR_line_MHz": 5.02}}}, "ground_state": {"method": "r²SCAN+U", "program": "dft", "energy_above_hull_meV_per_atom": 21, "magnetic_order": "ferromagnetic", "kind_of_order_is_decided_in_this_method": false}, "notes_on_the_results": {"notes": ["In 10²¹ V/m², Vzz comes out as −6.51 (asymmetry 0.61) at Ce1 and +5.62 (asymmetry 0.36) at Ce2. That isn't given as a value, since the f shell may be partly filled, and this calculation can't be relied on for which of its orbitals are filled.", "By Löwdin's projections, Cl3's p orbital along the axis of Vzz holds 1.87 electrons, and the two across it 1.78 each on average; Cl4's p orbital along the axis of Vzz holds 1.87 electrons, and the two across it 1.78 each on average; Cl5's p orbital along the axis of Vzz holds 1.88 electrons, and the two across it 1.79 each on average. These counts move charge from anions to cations, so they compare only between sites with like neighbours, and to about 0.03 electron. In our tests an imbalance of under 0.2 electron followed the gradient poorly.", "The remaining notes are on the crystal's structure and ground state.", "The magnetic order is undecided, since the lowest states are too close to rank with confidence.", "The electrons with a U may settle in several states, and this is the lowest that a search found in this cell."]}, "run_times": {"this_property": ["r²SCAN+U single point with electric field gradients (8 atoms, 180 k-points, spin-polarised): 5.2 min on 16 vCPUs (Intel Xeon).", "r²SCAN+U single point (8 atoms, 180 k-points, spin-polarised): 5.3 min on 16 vCPUs (Intel Xeon).", "Together these used 2.8 vCPU-hours."]}}